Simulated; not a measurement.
{"material": "amorphous Sb₅₄Ge₁₃Te₃₃", "nominal_atomic_percent": {"Ge": 13.0, "Sb": 54.0, "Te": 33.0}, "how_its_cells_were_made": "A learned potential (a NEP) cooled 6 melts of about 100 atoms (starting temperature 1200 K) at 0.7 to 2.1 K/ps, under 0.3 GPa, and another, PET-MAD, annealed them. VASP, in r²SCAN+rVV10 without spin, then relaxed each glass's atoms and volume at 0 K. The melts were cooled under a load, which was chosen to bring six trial glasses near their measured densities. So fast a quench leaves more disorder than a real glass has, and the composition may really crystallise or unmix.", "cell": "Number 2 of 6. One cell's values scatter about the glass's.", "atoms_in_the_cell": {"Ge": 13, "Sb": 54, "Te": 33}, "structure": {"method": "A learned potential's quench, last relaxed in r²SCAN+rVV10 by our DFT code.", "cubic_cell_side_angstrom": 14.831, "positions_angstrom": {"Ge": [[3.05, 9.55, 13.25], [2.79, 11.12, 9.1], [12.92, 5.96, 0.74], [2.2, 12.65, 11.03], [0.23, 5.9, 2.1], [5.77, 6.72, 5.99], [11.83, 9.45, 6.44], [3.59, 12.97, 7.54], [4.36, 12.74, 12.28], [13.8, 13.84, 2.64], [4.58, 11.25, 14.3], [0.59, 11.49, 7.91], [3.52, 8.7, 10.83]], "Sb": [[0.51, 11.55, 5.23], [8.48, 7.39, 10.06], [5.84, 13.97, 3.46], [1.06, 0.32, 11.05], [8.15, 5.9, 14.38], [12.45, 2.21, 10.12], [1.34, 13.25, 14.78], [4.81, 7.59, 8.36], [7.15, 9.35, 8.31], [7.23, 2.22, 1.27], [10.29, 4.07, 9.86], [4.93, 8.37, 2.3], [8.08, 14.45, 14.27], [1.12, 0.79, 6.58], [14.15, 11.55, 1.2], [6.98, 10.09, 14.82], [1.36, 9.83, 2.45], [12.05, 5.6, 4.76], [7.29, 13.14, 9.53], [10.73, 12.66, 4.98], [8.4, 11.86, 12.96], [1.99, 3.78, 14.19], [12.23, 3.77, 14.02], [10.68, 6.1, 2.29], [3.56, 6.74, 4.23], [14.8, 2.46, 1.01], [5.34, 3.04, 7.78], [7.73, 8.51, 5.54], [13.39, 13.76, 5.3], [10.6, 5.48, 12.35], [6.92, 7.9, 12.6], [12.83, 12.39, 11.56], [14.57, 3.7, 3.61], [8.22, 2.44, 11.08], [1.33, 0.27, 2.24], [12.57, 7.44, 11.63], [5.71, 10.23, 4.37], [2.39, 2.63, 4.68], [10.53, 9.02, 14.64], [13.89, 3.48, 7.96], [10.35, 13.68, 10.78], [2.55, 13.55, 5.11], [11.2, 0.25, 8.41], [4.47, 6.49, 12.18], [10.6, 7.06, 6.8], [13.27, 8.32, 14.33], [11.98, 0.78, 1.6], [12.36, 10.48, 3.94], [0.79, 7.43, 7.04], [9.74, 13.78, 1.86], [1.35, 4.09, 9.69], [10.15, 0.96, 12.7], [12.39, 1.73, 4.33], [6.33, 4.02, 3.43]], "Te": [[5.64, 10.88, 10.84], [13.84, 9.37, 8.27], [10.19, 9.21, 2.68], [3.15, 0.6, 8.62], [13.95, 13.47, 9.0], [3.47, 11.89, 1.78], [8.33, 0.54, 3.79], [4.88, 0.48, 1.17], [5.73, 14.78, 11.28], [6.12, 12.89, 6.94], [10.47, 9.31, 10.93], [2.93, 4.49, 6.91], [10.97, 11.78, 14.25], [10.33, 3.34, 5.35], [1.35, 6.95, 9.84], [8.33, 1.05, 8.52], [7.31, 6.83, 2.33], [5.25, 1.72, 5.16], [2.93, 1.4, 13.0], [7.4, 11.63, 2.53], [10.34, 11.33, 7.49], [0.85, 10.85, 12.4], [12.74, 6.06, 8.49], [10.19, 3.4, 1.31], [14.78, 4.54, 12.33], [3.9, 4.65, 2.23], [7.38, 4.83, 6.83], [14.3, 7.81, 3.81], [13.87, 14.52, 13.18], [6.39, 3.8, 13.8], [1.95, 7.98, 0.2], [5.83, 5.24, 10.02], [3.0, 9.16, 6.42]]}}, "density": {"method": "The volume that VASP's r²SCAN+rVV10 gave after the learned potential's quench.", "known_error": "It was about 4% under the measured density in 32 chalcogenide glasses and films.", "g_per_cm3": 5.97}, "thermal_conductivity": {"method": "Calculated by the harmonic theory of Allen and Feldman, in r²SCAN+rVV10 without spin, by our plane-wave PAW DFT code. That relaxed the cell's atoms again at its volume, to 0.003 eV/Å, and found its force constants by perturbation theory, at 300 eV and Γ. They were interpolated to 4×4×4 wavevectors. The long-ranged forces of the Born charges are left out in this cell, where the filled and empty levels at that k-point, which may be a defect's, lie within 0.5 eV, and the levels there are smeared by 0.05 eV. A mode's diffusivity sums its couplings to the others by the heat flux, and we gave that sum's delta function a Gaussian's standard deviation of 0.3 meV, which is four spacings of the lower half of the modes. The modes have Bose–Einstein statistics, and the structure is frozen at every temperature. Anharmonicity, the long free paths of sound waves, any electrons' heat and a film's interfaces are left out.", "known_error": "It usually reads low, and it failed its check on changes. For about 35 chalcogenide glasses and films at room temperature, it gave a median of about 0.75 of the measured value, and 0.6 to 1.15 for eight in ten. Most bulk selenides read about 0.7, as did Ge₂Sb₂Te₅, the best-measured film, while one laboratory's films and two Te-rich glasses mostly read high. It followed the changes among bulk Ge–Ga–Se glasses, but among like tellurides it did worse than assuming none. Other temperatures are unchecked, and many such glasses soften or crystallise below 600 K.", "at_300_k_w_per_m_k": 0.163, "along_x_y_and_z_at_300_k_w_per_m_k": [0.156, 0.178, 0.154], "by_temperature_w_per_m_k": {"100 K": 0.152, "150 K": 0.158, "200 K": 0.161, "250 K": 0.162, "300 K": 0.163, "400 K": 0.163, "500 K": 0.164, "600 K": 0.164}}, "notes_on_the_results": {"remarks": ["4 of the 6 melts showed Bragg peaks at first, and ended amorphous only when cooled again, faster."]}, "run_times": ["r²SCAN+rVV10 relaxation, perturbation theory and Allen–Feldman sums in our DFT code (100 atoms): 2,868 s on 16 vCPUs (AMD EPYC)."]}